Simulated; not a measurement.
{"formula": "Dy2OSeF2", "space_group": "P6_3/m", "property": "refractive index and optical absorption", "method": {"name": "r²SCAN by independent particles, moved to HSE06's gap, without excitons, local fields, phonons or spin–orbit coupling", "program": "our DFT code", "known_error": "We have no test with 4f electrons held in the core, and in our tests on 54 other crystals with direct gaps over 1.2 eV, it missed the refractive index measured below the gap by 3% on average."}, "notes": ["The 4f electrons of Dy are held in the core, so every transition from or to them is missing, and the real crystal can absorb light below these onsets.", "The onsets share the error of HSE06's gap. In our tests on six semiconductors with 4f electrons in the core, HSE06's gap was narrower than the measured one, mostly an edge of absorption, by 0.35 eV on average and by up to 0.6.", "The remaining notes are on the crystal's structure and ground state.", "Dy is calculated as trivalent, with its 4f electrons held in the core, so their moment and levels are left out. Its PAW file is pslibrary's, regenerated with an added f projector that was set by agreement with VASP.", "The gap in r²SCAN is usually too narrow, but the 4f levels that are left out, above all Pr's and Tb's, can really lie inside a wide gap, and make the real one narrower still."], "values": {"refractive_index_at_long_wavelengths": 2.12, "electronic_permittivity": 4.5, "refractive_index_at_589_nm": 2.19, "refractive_index_at_589_nm_by_polarisation": {"across c": 2.14, "along c": 2.27}, "birefringence_at_long_wavelengths": 0.105, "birefringence_at_589_nm": 0.127, "abbe_number": 23, "onset_of_direct_absorption_at_1_per_μm_eV": 4.15, "onset_above_band_gap_eV": 0.3, "onset_of_direct_absorption_at_10_per_μm_eV": 4.33, "direct_absorption_at_589_nm_per_μm": 0, "efficiency_of_an_ideal_solar_cell_0.5_μm_thick_by_direct_absorption_percent": 0.0}, "structure": {"cell": {"a": 13.295, "c": 3.715}, "sites": [["Dy", "6h", 0.0553, 0.2887, 0.25], ["Dy", "6h", 0.1168, 0.6029, 0.25], ["O", "6h", 0.4266, 0.0143, 0.25], ["Se", "6h", 0.4871, 0.281, 0.25], ["F", "6h", 0.0663, 0.7521, 0.25], ["F", "6h", 0.2073, 0.1059, 0.25]], "relaxed_in": "r²SCAN", "starting_structure": "a calculated one from the Materials Project"}, "ground_state": {"method": "r²SCAN", "program": "our DFT code", "energy_above_hull_meV_per_atom": 0, "magnetic_order_without_4f_moments": "none"}, "notes_on_the_results": {"notes": ["Every transition is moved up by 0.50 eV, which makes the least direct gap 3.86 eV, as in HSE06. That is also its band gap, to within 0.02 eV.", "The transition across r²SCAN's least direct gap, at Γ, is forbidden or nearly so: its Kane energy 2|p|²/m is under 0.01 eV. The first transition at that point whose mean Kane energy is 1 eV or more lies 0.38 eV higher.", "Some polarisation reaches 1 per μm at 4.02 eV, and at 4.23 eV all of them do, a spread of 0.21 eV. By axis, it is first reached at 4.23 eV across c and 4.02 eV along c. In between, the strongest absorption falls back to 1.3 per μm, at 4.10 eV.", "Up to 11 eV, the mean ε₂, smoothed by 0.1 eV, has peaks of 7.2 at 6.1 eV and 6.0 at 7.6 eV."]}, "run_times": {"this_property": ["Our DFT code, HSE06 single point with band energies (36 atoms, 20 k-points, bands at 6 k-points): 14 min on 16 vCPUs (AMD EPYC).", "Our DFT code, r²SCAN single point with independent-particle optics (36 atoms, 72 k-points, 351 bands, k·p interpolation between the k-points): 88 s on 16 vCPUs (AMD EPYC).", "Our DFT code, r²SCAN single point with independent-particle optics (36 atoms, 72 k-points, 1 k-point for the optics, 119 empty bands): 33 s on 16 vCPUs (AMD EPYC).", "Together these used 4.3 vCPU-hours."]}}